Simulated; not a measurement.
{"formula": "YAgSnS3", "space_group": "Pnma", "property": "Bader charges", "method": {"name": "r²SCAN, with Bader's analysis of the density", "program": "our DFT code", "known_error": "In our tests on over 100 crystals, our DFT code's and VASP's mean charges of an element differed by 0.01 e in the median, and by about 0.3 e at most, in perchlorates, where our DFT code's match a calculation with all the electrons."}, "notes": ["Sites are numbered by element in the order of the structure's list, and are given only where an element's atoms differ by 0.05 e or more.", "A Bader charge is not an oxidation state: in a salt it's usually smaller, and in an alloy it also counts how the atoms share the space.", "Our own script averages the atoms' charges, and gives any maximum of the density on a bond between two like atoms of a non-metal or metalloid to those atoms.", "The values leave out spin–orbit coupling.", "The remaining notes are on the crystal's structure and ground state.", "r²SCAN puts Cu's and Ag's filled d levels too high, so such a compound's gap is typically 0.6 to 1.1 eV too narrow, and can close."], "structure": {"cell": {"a": 12.974, "b": 4.033, "c": 11.08}, "sites": [["Ag", "4c", 0.0289, 0.25, 0.0852], ["Y", "4c", 0.4917, 0.25, 0.8426], ["Sn", "4c", 0.2595, 0.25, 0.462], ["S", "4c", 0.1061, 0.25, 0.8686], ["S", "4c", 0.1387, 0.25, 0.2737], ["S", "4c", 0.3883, 0.25, 0.0577]], "relaxed_in": "r²SCAN", "starting_structure": "a calculated one from the Open Quantum Materials Database"}, "values": {"mean_charges_e": {"Ag": 0.35, "Y": 2.02, "Sn": 1.11, "S": -1.16}, "charges_of_unlike_sites_e": {"S1": -1.02, "S2": -1.16, "S3": -1.3}, "mean_basin_volumes_Å3": {"Ag": 19.3, "Y": 14.5, "Sn": 24.3, "S": 28.9}}, "ground_state": {"method": "r²SCAN", "program": "our DFT code", "energy_above_hull_meV_per_atom": 60, "magnetic_order": "none"}, "run_times": {"this_property": ["Our DFT code, r²SCAN single point with Bader charges (24 atoms, 84 k-points): 14 s on 16 vCPUs (Intel Xeon)."]}}